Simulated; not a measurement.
{"material": "W₂B on AlN(000-1)", "family": "contacts to nitride semiconductors", "design": {"semiconductor": "AlN", "face": "(000-1)", "contact": "W2B"}, "name": "W₂B on AlN(000-1)", "semiconductor": "AlN", "semiconductor_face": "(000-1)", "contact": "W2B", "contact_structure": "relaxed from COD 1511333", "contact_space_group": "I4/mcm", "spin": "none, so any magnetic order is left out", "terminating_element": null, "segregated_element": null, "method": "Periodic cells of alternating semiconductor and contact, each with two interfaces and its own orientation of the contact, which takes the strain. The learned potential PET-MAD chose each cell's endings and arrangement. Our DFT code then relaxed all but the semiconductor's middle in r²SCAN (PAW, 480 eV). A barrier joins r²SCAN's Fermi level to the bulk's HSE06 band edges through the electrostatic potential in that middle, with spin–orbit coupling in the valence edge. It is the named face's, and the interface energy is the mean of that face's and the opposite one's. The interface energy is against the bulk semiconductor and the strained contact, whose strain energy is the learned potential's, at the chemical potentials given, and against the pure element for any added atoms. A relaxation has settled once its forces are under 0.12 eV/Å and the next step promises under 0.03 eV, or once they are under 0.35 eV/Å and two steps have gained under 0.03 eV.", "check_against_measurements": {"summary": "This method failed its comparison with measurements on such contacts. Against published electron barriers of 13 contacts on GaN and AlN, it was 1.16 eV off (root mean square), though studies of n-type and p-type layers differ by more than that among themselves. Within one study, the difference between two contacts was 1.00 eV off, which is worse than the 0.42 eV of predicting none. AlGaN₂, BN, most compounds and interface energies are unchecked. That comparison came before the search was made to favour stoichiometric faces, and a rerun of most of its cases was still worse than predicting none. The calculated gaps of GaN and AlN are 3.15 and 5.61 eV, against a measured 3.43 (Liu et al., MRS Proceedings) and 6.02 (Physical Review B 82, 075208, 2010). So these values are this method's, and aren't known to be a real contact's.", "properties": {}}, "notes": ["on this polar face the barrier is rough, as the potential's slope in the semiconductor's middle is followed in a straight line to the face", "every interface is clean and at 0 K; the search lets the outer 3 to 4 Å of each crystal mix, which for a reactive metal can take up most or all of the contact, as that may be only 11 Å thick", "the search is short and can miss the lowest arrangement, and the barriers have no image lowering or band bending", "the k-mesh is shifted to leave out the zone's centre, so states at a band's very edge aren't sampled; a negative barrier means that the Fermi level lies in the band, and its size is rough", "VASP supplied the band edges' small steps from the k-mesh to the true extrema, and the spin–orbit shift", "the search could add or remove outer atoms, so the element that meets the contact needn't be the one that usually ends this face"], "caution": "Some of these results are doubtful; see the notes after them.", "electron_barrier_eV": 2.13, "hole_barrier_eV": 3.48, "hse06_band_gap_eV": 5.61, "interface_energy_J_per_m2": 3.2, "values_are": "means over the cells", "cells_without_a_result": 0, "barrier_standard_error_eV": 0.14, "barrier_standard_error_is": "from these cells' scatter", "chemical_potentials_against_the_elements_eV": {"Al": -1.63, "N": -1.63, "W": -0.2, "B": -0.4}, "cells": [{"contact_face": "(101)", "contact_strains_percent": [-1.0, -3.2], "area_angstrom2": 58.5, "formula": "Al63B25N69W42", "electron_barrier_eV": 2.36, "hole_barrier_eV": 3.25, "interface_energy_J_per_m2": 2.78, "rough_electron_barrier_at_the_opposite_face_eV": 2.58, "k_mesh": [6, 4, 1], "largest_force_eV_per_angstrom": 0.084, "relaxation_settled": true, "thickest_mixed_layer_angstrom": 0.0, "contact_atoms": 67, "contact_atoms_over_3.6_angstrom_from_the_semiconductors": 38, "structure_from_the_learned_potential": {"lattice_angstrom": [[4.659, 2.69, 0.0], [-7.765, 8.069, 0.0], [-3.491, 1.554, 37.04]], "species": ["W", "W", "W", "B", "B", "B", "W", "W", "W", "W", "W", "B", "B", "W", "W", "W", "W", "B", "B", "B", "N", "N", "N", "N", "N", "N", "Al", "Al", "Al", "Al", "Al", "Al", "Al", "N", "N", "N", "N", "N", "N", "N", "Al", "Al", "Al", "Al", "Al", "Al", "Al", "N", "N", "N", "N", "N", "N", "N", "Al", "Al", "Al", "Al", "Al", "Al", "Al", "N", "N", "N", "N", "N", "N", "N", "Al", "Al", "Al", "Al", "Al", "Al", "Al", "N", "N", "N", "N", "N", "N", "N", "Al", "Al", "Al", "Al", "Al", "Al", "Al", "N", "N", "N", "N", "N", "N", "N", "Al", "Al", "Al", "Al", "Al", "Al", "Al", "N", "N", "N", "N", "N", "N", "N", "Al", "Al", "Al", "Al", "Al", "Al", "Al", "N", "N", "N", "N", "N", "N", "N", "Al", "Al", "Al", "Al", "Al", "Al", "Al", "N", "N", "N", "N", "N", "N", "N", "Al", "Al", "Al", "Al", "Al", "Al", "Al", "N", "N", "N", "N", "N", "N", "N", "B", "B", "W", "W", "W", "W", "W", "B", "B", "B", "W", "W", "W", "W", "B", "B", "B", "W", "W", "W", "W", "W", "W", "B", "B", "B", "W", "W", "W", "W", "W", "W", "B", "B", "B", "W", "W", "W", "W", "W", "W", "B", "B", "B", "W", "W", "W"], "cartesian_positions_angstrom": [[1.536, 4.072, -15.693], [-6.805, 7.642, -15.684], [-2.57, 5.871, -15.589], [-0.863, 0.986, -15.369], [-4.504, 7.239, -15.332], [-0.229, 5.446, -15.162], [-1.158, 3.339, -15.187], [-0.606, 7.787, -15.095], [-4.831, 9.571, -15.082], [0.722, 1.897, -13.703], [-3.048, 8.006, -13.69], [0.318, 4.283, -13.616], [-3.308, 10.344, -13.599], [-3.27, 3.628, -13.555], [-5.768, 7.196, -13.333], [2.698, 3.852, -13.306], [-1.473, 5.803, -13.207], [-1.021, 3.414, -12.93], [-4.716, 5.232, -12.798], [-5.038, 9.369, -12.658], [0.063, 0.346, -12.346], [-3.34, 5.259, -12.191], [-1.412, 7.949, -12.136], [-4.418, 8.202, -12.055], [1.951, 2.39, -12.048], [-1.958, 2.776, -12.0], [0.021, 0.051, -10.35], [-3.155, 5.356, -10.292], [-1.554, 8.084, -10.256], [1.605, 2.647, -10.225], [-4.606, 8.072, -10.193], [-1.61, 2.694, -10.185], [-0.016, 5.376, -9.97], [0.009, 3.559, -9.706], [-3.074, 9.024, -9.69], [-1.598, 6.264, -9.684], [-4.655, 6.27, -9.661], [3.13, 3.591, -9.665], [-6.2, 8.938, -9.659], [-3.138, 3.606, -9.594], [-3.095, 8.994, -7.77], [0.008, 3.554, -7.735], [-6.21, 8.951, -7.757], [-4.66, 6.28, -7.754], [3.123, 3.574, -7.755], [-1.59, 6.289, -7.73], [-3.105, 3.604, -7.692], [-1.552, 2.683, -7.178], [1.562, 2.683, -7.185], [-4.643, 8.075, -7.19], [-1.555, 8.075, -7.182], [-0.019, 5.368, -7.211], [-3.117, 5.388, -7.149], [-7.759, 8.074, -7.158], [-4.653, 8.073, -5.274], [-3.112, 5.386, -5.249], [-1.554, 8.076, -5.267], [-1.551, 2.682, -5.261], [-0.007, 5.374, -5.268], [0.005, -0.001, -5.259], [1.56, 2.685, -5.268], [1.558, 0.897, -4.687], [-4.663, 6.281, -4.685], [-3.105, 8.965, -4.684], [-3.11, 3.582, -4.698], [-1.551, 6.277, -4.691], [3.106, 3.584, -4.686], [0.001, 3.584, -4.695], [1.553, 0.897, -2.781], [-4.659, 6.276, -2.781], [-3.106, 8.966, -2.781], [-3.106, 3.586, -2.781], [-1.553, 6.276, -2.781], [3.106, 3.586, -2.781], [0.0, 3.586, -2.781], [-4.659, 8.069, -2.193], [-3.106, 5.38, -2.193], [-1.553, 8.069, -2.193], [-1.553, 2.69, -2.193], [0.0, 5.38, -2.193], [0.0, 0.0, -2.193], [1.553, 2.69, -2.193], [-4.659, 8.069, -0.294], [-3.106, 5.38, -0.294], [-1.553, 8.069, -0.294], [-1.553, 2.69, -0.294], [0.0, 5.38, -0.294], [0.0, 0.0, -0.294], [1.553, 2.69, -0.294], [1.553, 0.897, 0.294], [-4.659, 6.276, 0.294], [-3.106, 8.966, 0.294], [-3.106, 3.586, 0.294], [-1.553, 6.276, 0.294], [3.106, 3.586, 0.294], [0.0, 3.586, 0.294], [1.553, 0.897, 2.193], [-4.659, 6.276, 2.193], [-3.106, 8.966, 2.193], [-3.106, 3.586, 2.193], [-1.553, 6.276, 2.193], [3.106, 3.586, 2.193], [0.0, 3.586, 2.193], [-4.659, 8.069, 2.781], [-3.106, 5.38, 2.781], [-1.553, 8.069, 2.781], [-1.553, 2.69, 2.781], [0.0, 5.38, 2.781], [0.0, 0.0, 2.781], [1.553, 2.69, 2.781], [-4.653, 8.066, 4.662], [-3.101, 5.374, 4.676], [-1.551, 8.064, 4.673], [-1.555, 2.697, 4.675], [0.001, 5.379, 4.675], [-0.001, 0.0, 4.669], [1.548, 2.697, 4.676], [1.56, 0.894, 5.251], [-4.653, 6.269, 5.274], [-3.104, 8.961, 5.271], [-3.112, 3.584, 5.308], [-1.549, 6.268, 5.295], [3.103, 3.598, 5.269], [-0.01, 3.596, 5.304], [-6.2, 8.957, 7.123], [3.101, 3.6, 7.149], [-4.657, 6.27, 7.151], [-3.105, 8.961, 7.155], [-1.533, 6.273, 7.183], [-3.117, 3.578, 7.202], [-0.014, 3.603, 7.204], [0.003, 0.014, 7.711], [1.548, 2.68, 7.722], [-1.544, 8.066, 7.763], [-4.655, 8.046, 7.765], [-3.102, 5.383, 7.81], [-1.569, 2.694, 7.838], [0.002, 5.392, 7.89], [1.561, 2.617, 9.575], [-7.728, 8.089, 9.572], [-1.59, 8.056, 9.637], [-3.021, 5.414, 9.656], [-4.645, 8.074, 9.655], [-1.551, 2.693, 9.728], [0.006, 5.417, 9.831], [-3.116, 9.009, 10.126], [3.084, 3.523, 10.166], [-6.18, 8.932, 10.217], [0.049, 3.543, 10.258], [-4.685, 6.217, 10.334], [-1.568, 6.349, 10.369], [-3.049, 3.646, 10.467], [2.979, 3.128, 11.643], [-5.329, 6.499, 11.734], [-3.092, 9.425, 12.169], [-3.682, 4.909, 12.209], [0.396, 3.295, 12.242], [-5.888, 8.824, 12.421], [-1.689, 6.92, 12.592], [-0.341, 1.03, 12.641], [-3.963, 7.281, 12.664], [0.146, 5.478, 12.769], [-2.31, 2.525, 12.765], [2.707, 2.813, 14.007], [-1.446, 4.642, 14.041], [-5.579, 6.422, 14.052], [-7.395, 7.939, 14.166], [-3.274, 6.141, 14.188], [0.85, 4.314, 14.313], [-3.552, 8.405, 14.597], [0.063, 2.092, 14.644], [0.577, 6.637, 14.659], [-1.724, 6.88, 15.858], [-5.852, 8.66, 15.841], [-2.224, 2.392, 15.86], [-2.479, 4.679, 16.234], [-1.974, 9.168, 16.211], [1.646, 2.902, 16.175], [-4.347, 6.136, 16.437], [3.921, 2.536, 16.427], [-0.214, 4.337, 16.454], [0.617, 6.486, 17.713], [-3.514, 8.281, 17.713], [0.104, 1.994, 17.706], [-1.763, 3.415, 17.976], [-1.233, 7.907, 17.996], [2.39, 1.612, 17.989], [-2.037, 5.732, 18.289], [-6.191, 7.523, 18.284], [2.098, 3.919, 18.277], [-4.316, 6.101, 19.526], [3.962, 2.474, 19.541], [-0.189, 4.249, 19.525], [-0.482, 6.599, 19.781], [-4.65, 8.407, 19.787], [-1.012, 2.094, 19.81], [-2.35, 7.989, 20.173], [1.273, 1.688, 20.144], [-2.859, 3.494, 20.129]]}, "structure_relaxed_in_r2scan": {"lattice_angstrom": [[4.659, 2.69, 0.0], [-7.765, 8.069, 0.0], [-3.474, 1.526, 37.026]], "species": ["W", "W", "W", "B", "B", "B", "W", "W", "W", "W", "W", "B", "B", "W", "W", "W", "W", "B", "B", "B", "N", "N", "N", "N", "N", "N", "Al", "Al", "Al", "Al", "Al", "Al", "Al", "N", "N", "N", "N", "N", "N", "N", "Al", "Al", "Al", "Al", "Al", "Al", "Al", "N", "N", "N", "N", "N", "N", "N", "Al", "Al", "Al", "Al", "Al", "Al", "Al", "N", "N", "N", "N", "N", "N", "N", "Al", "Al", "Al", "Al", "Al", "Al", "Al", "N", "N", "N", "N", "N", "N", "N", "Al", "Al", "Al", "Al", "Al", "Al", "Al", "N", "N", "N", "N", "N", "N", "N", "Al", "Al", "Al", "Al", "Al", "Al", "Al", "N", "N", "N", "N", "N", "N", "N", "Al", "Al", "Al", "Al", "Al", "Al", "Al", "N", "N", "N", "N", "N", "N", "N", "Al", "Al", "Al", "Al", "Al", "Al", "Al", "N", "N", "N", "N", "N", "N", "N", "Al", "Al", "Al", "Al", "Al", "Al", "Al", "N", "N", "N", "N", "N", "N", "N", "B", "B", "W", "W", "W", "W", "W", "B", "B", "B", "W", "W", "W", "W", "B", "B", "B", "W", "W", "W", "W", "W", "W", "B", "B", "B", "W", "W", "W", "W", "W", "W", "B", "B", "B", "W", "W", "W", "W", "W", "W", "B", "B", "B", "W", "W", "W"], "cartesian_positions_angstrom": [[1.562, 4.056, -15.676], [-6.806, 7.621, -15.645], [-2.556, 5.841, -15.557], [-0.844, 0.965, -15.311], [-4.466, 7.216, -15.308], [-0.187, 5.454, -15.146], [-1.144, 3.346, -15.164], [-0.572, 7.801, -15.037], [-4.837, 9.533, -15.064], [0.706, 1.91, -13.673], [-3.01, 7.94, -13.678], [0.363, 4.257, -13.603], [-3.314, 10.25, -13.53], [-3.253, 3.598, -13.519], [-5.774, 7.204, -13.318], [2.718, 3.861, -13.274], [-1.394, 5.763, -13.176], [-0.975, 3.441, -12.853], [-4.677, 5.239, -12.753], [-4.994, 9.372, -12.671], [0.076, 0.314, -12.326], [-3.301, 5.272, -12.166], [-1.375, 7.986, -12.107], [-4.421, 8.175, -12.05], [1.973, 2.37, -12.048], [-1.943, 2.767, -11.984], [0.022, 0.047, -10.356], [-3.143, 5.35, -10.282], [-1.549, 8.077, -10.239], [1.601, 2.65, -10.239], [-4.608, 8.069, -10.198], [-1.617, 2.696, -10.171], [-0.039, 5.374, -10.27], [0.01, 3.57, -9.719], [-3.075, 9.022, -9.675], [-1.589, 6.259, -9.672], [-4.651, 6.276, -9.643], [3.132, 3.587, -9.653], [-6.199, 8.94, -9.652], [-3.174, 3.585, -9.613], [-3.092, 8.99, -7.772], [0.006, 3.587, -7.78], [-6.211, 8.954, -7.763], [-4.655, 6.276, -7.756], [3.121, 3.576, -7.762], [-1.567, 6.268, -7.76], [-3.132, 3.591, -7.734], [-1.554, 2.691, -7.189], [1.553, 2.689, -7.184], [-4.644, 8.076, -7.176], [-1.554, 8.066, -7.174], [-0.016, 5.369, -7.164], [-3.112, 5.38, -7.151], [-7.758, 8.074, -7.149], [-4.654, 8.072, -5.274], [-3.108, 5.381, -5.261], [-1.554, 8.069, -5.272], [-1.553, 2.69, -5.279], [-0.007, 5.373, -5.266], [0.002, 0.001, -5.262], [1.553, 2.69, -5.277], [1.557, 0.899, -4.68], [-4.661, 6.278, -4.68], [-3.103, 8.966, -4.678], [-3.108, 3.582, -4.683], [-1.553, 6.277, -4.676], [3.104, 3.589, -4.683], [-0.001, 3.581, -4.681], [1.553, 0.897, -2.781], [-4.659, 6.276, -2.781], [-3.106, 8.966, -2.781], [-3.106, 3.586, -2.781], [-1.553, 6.276, -2.781], [3.106, 3.586, -2.781], [0.0, 3.586, -2.781], [-4.659, 8.069, -2.193], [-3.106, 5.38, -2.193], [-1.553, 8.069, -2.193], [-1.553, 2.69, -2.193], [0.0, 5.38, -2.193], [0.0, 0.0, -2.193], [1.553, 2.69, -2.193], [-4.659, 8.069, -0.294], [-3.106, 5.38, -0.294], [-1.553, 8.069, -0.294], [-1.553, 2.69, -0.294], [0.0, 5.38, -0.294], [0.0, 0.0, -0.294], [1.553, 2.69, -0.294], [1.553, 0.897, 0.294], [-4.659, 6.276, 0.294], [-3.106, 8.966, 0.294], [-3.106, 3.586, 0.294], [-1.553, 6.276, 0.294], [3.106, 3.586, 0.294], [0.0, 3.586, 0.294], [1.553, 0.897, 2.193], [-4.659, 6.276, 2.193], [-3.106, 8.966, 2.193], [-3.106, 3.586, 2.193], [-1.553, 6.276, 2.193], [3.106, 3.586, 2.193], [0.0, 3.586, 2.193], [-4.659, 8.069, 2.781], [-3.106, 5.38, 2.781], [-1.553, 8.069, 2.781], [-1.553, 2.69, 2.781], [0.0, 5.38, 2.781], [0.0, 0.0, 2.781], [1.553, 2.69, 2.781], [-4.654, 8.069, 4.671], [-3.103, 5.374, 4.683], [-1.554, 8.065, 4.68], [-1.556, 2.697, 4.683], [0.001, 5.378, 4.683], [-0.001, 0.002, 4.68], [1.546, 2.696, 4.685], [1.56, 0.897, 5.246], [-4.656, 6.272, 5.255], [-3.104, 8.965, 5.263], [-3.111, 3.584, 5.296], [-1.549, 6.269, 5.278], [3.102, 3.598, 5.262], [-0.011, 3.594, 5.293], [-6.2, 8.959, 7.134], [3.099, 3.602, 7.157], [-4.662, 6.276, 7.143], [-3.106, 8.966, 7.165], [-1.531, 6.277, 7.179], [-3.118, 3.578, 7.205], [-0.016, 3.598, 7.209], [0.001, 0.02, 7.697], [1.548, 2.682, 7.713], [-1.543, 8.068, 7.738], [-4.655, 8.049, 7.74], [-3.106, 5.393, 7.76], [-1.57, 2.691, 7.819], [-0.001, 5.386, 7.853], [1.556, 2.617, 9.588], [-7.733, 8.092, 9.583], [-1.597, 8.057, 9.64], [-3.045, 5.432, 9.619], [-4.647, 8.08, 9.657], [-1.566, 2.694, 9.742], [0.005, 5.417, 9.823], [-3.115, 9.014, 10.094], [3.076, 3.517, 10.173], [-6.182, 8.931, 10.183], [0.043, 3.542, 10.242], [-4.698, 6.226, 10.292], [-1.571, 6.334, 10.314], [-3.071, 3.686, 10.375], [3.008, 3.1, 11.658], [-5.317, 6.461, 11.721], [-3.112, 9.412, 12.194], [-3.632, 4.855, 12.189], [0.359, 3.283, 12.268], [-5.871, 8.772, 12.447], [-1.679, 6.881, 12.608], [-0.314, 0.983, 12.644], [-3.939, 7.256, 12.626], [0.204, 5.463, 12.787], [-2.25, 2.459, 12.818], [2.701, 2.797, 14.032], [-1.434, 4.625, 14.056], [-5.548, 6.389, 14.057], [-7.375, 7.898, 14.17], [-3.244, 6.116, 14.203], [0.853, 4.296, 14.311], [-3.526, 8.365, 14.588], [0.093, 2.065, 14.651], [0.604, 6.626, 14.664], [-1.716, 6.854, 15.877], [-5.834, 8.629, 15.838], [-2.218, 2.375, 15.851], [-2.472, 4.658, 16.257], [-1.975, 9.152, 16.205], [1.67, 2.864, 16.211], [-4.347, 6.116, 16.44], [3.947, 2.515, 16.419], [-0.185, 4.3, 16.456], [0.634, 6.455, 17.727], [-3.488, 8.257, 17.716], [0.116, 1.962, 17.717], [-1.744, 3.383, 17.979], [-1.21, 7.872, 18.004], [2.412, 1.591, 17.954], [-2.006, 5.686, 18.312], [-6.151, 7.489, 18.296], [2.132, 3.884, 18.288], [-4.29, 6.053, 19.546], [3.982, 2.409, 19.557], [-0.16, 4.186, 19.544], [-0.451, 6.541, 19.795], [-4.597, 8.325, 19.846], [-0.98, 2.024, 19.836], [-2.309, 7.946, 20.175], [1.331, 1.626, 20.146], [-2.833, 3.43, 20.151]]}}, {"contact_face": "(112)", "contact_strains_percent": [2.6, 1.4], "area_angstrom2": 75.2, "formula": "Al81B30N90W52", "electron_barrier_eV": 2.38, "hole_barrier_eV": 3.23, "interface_energy_J_per_m2": 3.26, "rough_electron_barrier_at_the_opposite_face_eV": 2.8, "k_mesh": [4, 4, 1], "largest_force_eV_per_angstrom": 0.038, "relaxation_settled": true, "thickest_mixed_layer_angstrom": 0.1, "contact_atoms": 82, "contact_atoms_over_3.6_angstrom_from_the_semiconductors": 48, "structure_from_the_learned_potential": {"lattice_angstrom": [[9.318, 0.0, 0.0], [4.659, 8.069, 0.0], [-1.436, -2.228, 37.322]], "species": ["W", "W", "W", "W", "W", "W", "B", "B", "B", "B", "W", "W", "W", "W", "B", "B", "W", "W", "W", "W", "B", "B", "N", "N", "N", "N", "B", "N", "N", "N", "N", "N", "Al", "Al", "Al", "Al", "Al", "Al", "Al", "Al", "Al", "N", "N", "N", "N", "N", "N", "N", "N", "N", "Al", "Al", "Al", "Al", "Al", "Al", "Al", "Al", "Al", "N", "N", "N", "N", "N", "N", "N", "N", "N", "Al", "Al", "Al", "Al", "Al", "Al", "Al", "Al", "Al", "N", "N", "N", "N", "N", "N", "N", "N", "N", "Al", "Al", "Al", "Al", "Al", "Al", "Al", "Al", "Al", "N", "N", "N", "N", "N", "N", "N", "N", "N", "Al", "Al", "Al", "Al", "Al", "Al", "Al", "Al", "Al", "N", "N", "N", "N", "N", "N", "N", "N", "N", "Al", "Al", "Al", "Al", "Al", "Al", "Al", "Al", "Al", "N", "N", "N", "N", "N", "N", "N", "N", "N", "Al", "Al", "Al", "Al", "Al", "Al", "Al", "Al", "Al", "N", "N", "N", "N", "N", "N", "N", "N", "N", "Al", "Al", "Al", "Al", "Al", "Al", "Al", "Al", "Al", "N", "N", "N", "N", "N", "N", "N", "N", "N", "Al", "Al", "Al", "Al", "Al", "Al", "Al", "Al", "Al", "N", "N", "N", "N", "N", "N", "N", "N", "N", "B", "B", "B", "W", "W", "W", "W", "B", "B", "W", "W", "W", "W", "W", "W", "B", "W", "B", "W", "B", "B", "W", "W", "W", "W", "B", "B", "W", "W", "W", "W", "B", "B", "W", "W", "W", "W", "B", "B", "W", "W", "W", "W", "B", "B", "W", "W", "W", "W", "B", "B", "W", "W", "W", "W", "B", "B", "W", "W"], "cartesian_positions_angstrom": [[8.619, 1.12, -15.89], [6.282, 5.187, -15.791], [11.488, 6.868, -15.244], [2.176, 1.526, -15.229], [4.527, 2.834, -15.204], [9.167, 5.5, -15.206], [3.885, 5.213, -15.201], [6.315, 1.14, -15.189], [9.74, 3.153, -15.165], [7.443, 7.28, -15.138], [7.491, 3.085, -14.432], [5.087, 7.262, -14.363], [11.504, 4.157, -13.733], [4.559, 0.207, -13.731], [12.604, 6.172, -13.414], [2.25, 0.197, -13.409], [4.997, 4.627, -13.272], [9.778, 1.892, -13.196], [7.394, 0.476, -13.199], [7.506, 6.011, -13.179], [9.696, 5.386, -13.1], [4.58, 2.345, -13.089], [9.208, 0.144, -12.326], [7.678, 2.521, -12.321], [3.254, 5.284, -12.259], [7.704, 7.919, -12.242], [6.518, 3.418, -12.18], [5.86, 0.108, -12.173], [10.869, 3.044, -12.162], [9.063, 5.504, -11.934], [5.082, 2.905, -11.913], [6.478, 4.88, -11.849], [4.663, 8.056, -10.373], [3.117, 5.376, -10.347], [7.75, 8.065, -10.322], [10.799, 8.066, -10.289], [10.892, 2.754, -10.28], [7.793, 2.665, -10.206], [9.283, 5.401, -10.134], [4.69, 2.707, -10.086], [6.249, 5.333, -10.062], [1.537, 0.923, -9.768], [7.754, 0.86, -9.742], [4.664, 6.28, -9.724], [10.892, 6.275, -9.704], [3.118, 3.613, -9.661], [4.616, 0.893, -9.66], [9.316, 3.578, -9.658], [7.746, 6.324, -9.583], [6.269, 3.532, -9.512], [1.548, 0.903, -7.814], [7.764, 0.882, -7.792], [4.649, 6.285, -7.784], [10.885, 6.28, -7.778], [4.64, 0.887, -7.748], [3.103, 3.601, -7.749], [9.32, 3.576, -7.742], [7.76, 6.303, -7.708], [6.234, 3.564, -7.654], [0.003, 0.002, -7.207], [6.21, 0.0, -7.191], [1.558, 2.685, -7.187], [9.326, 5.381, -7.185], [12.427, 5.39, -7.177], [6.2, 5.387, -7.166], [4.646, 2.682, -7.162], [3.085, 0.022, -7.158], [7.791, 2.657, -7.147], [0.002, 0.001, -5.286], [10.873, 2.685, -5.276], [12.426, 5.384, -5.27], [7.757, 8.079, -5.262], [4.652, 2.685, -5.26], [6.206, 5.386, -5.26], [10.872, 8.068, -5.276], [7.778, 2.675, -5.252], [9.324, 5.38, -5.271], [7.766, 0.885, -4.682], [9.324, 3.588, -4.685], [10.871, 6.277, -4.686], [1.546, 0.898, -4.681], [3.103, 3.588, -4.686], [4.657, 6.281, -4.684], [4.66, 0.893, -4.683], [6.214, 3.583, -4.692], [7.766, 6.277, -4.689], [7.765, 0.897, -2.781], [9.318, 3.586, -2.781], [10.871, 6.276, -2.781], [1.553, 0.897, -2.781], [3.106, 3.586, -2.781], [4.659, 6.276, -2.781], [4.659, 0.897, -2.781], [6.212, 3.586, -2.781], [7.765, 6.276, -2.781], [0.0, 0.0, -2.193], [10.871, 2.69, -2.193], [12.424, 5.38, -2.193], [7.765, 8.069, -2.193], [4.659, 2.69, -2.193], [6.212, 5.38, -2.193], [10.871, 8.069, -2.193], [7.765, 2.69, -2.193], [9.318, 5.38, -2.193], [0.0, 0.0, -0.294], [10.871, 2.69, -0.294], [12.424, 5.38, -0.294], [7.765, 8.069, -0.294], [4.659, 2.69, -0.294], [6.212, 5.38, -0.294], [10.871, 8.069, -0.294], [7.765, 2.69, -0.294], [9.318, 5.38, -0.294], [7.765, 0.897, 0.294], [9.318, 3.586, 0.294], [10.871, 6.276, 0.294], [1.553, 0.897, 0.294], [3.106, 3.586, 0.294], [4.659, 6.276, 0.294], [4.659, 0.897, 0.294], [6.212, 3.586, 0.294], [7.765, 6.276, 0.294], [7.765, 0.897, 2.193], [9.318, 3.586, 2.193], [10.871, 6.276, 2.193], [1.553, 0.897, 2.193], [3.106, 3.586, 2.193], [4.659, 6.276, 2.193], [4.659, 0.897, 2.193], [6.212, 3.586, 2.193], [7.765, 6.276, 2.193], [0.0, 0.0, 2.781], [10.871, 2.69, 2.781], [12.424, 5.38, 2.781], [7.765, 8.069, 2.781], [4.659, 2.69, 2.781], [6.212, 5.38, 2.781], [10.871, 8.069, 2.781], [7.765, 2.69, 2.781], [9.318, 5.38, 2.781], [0.005, 0.001, 4.671], [10.874, 2.686, 4.675], [12.43, 5.376, 4.675], [7.76, 8.072, 4.673], [4.656, 2.687, 4.671], [6.215, 5.38, 4.671], [10.868, 8.073, 4.677], [7.766, 2.69, 4.672], [9.318, 5.383, 4.663], [7.77, 0.896, 5.277], [9.32, 3.592, 5.267], [10.87, 6.272, 5.264], [1.552, 0.894, 5.301], [3.108, 3.579, 5.288], [4.668, 6.279, 5.281], [4.647, 0.897, 5.293], [6.207, 3.585, 5.28], [7.767, 6.279, 5.287], [10.87, 6.271, 7.135], [9.328, 3.598, 7.141], [7.782, 0.894, 7.16], [6.203, 3.586, 7.161], [4.682, 6.288, 7.165], [7.766, 6.289, 7.172], [3.107, 3.57, 7.177], [4.626, 0.895, 7.184], [1.542, 0.888, 7.201], [6.205, -0.002, 7.72], [3.119, 5.386, 7.728], [7.775, 2.708, 7.742], [10.855, 2.692, 7.789], [6.232, 5.374, 7.795], [9.318, 5.385, 7.79], [4.654, 8.059, 7.826], [4.666, 2.682, 7.829], [7.742, 8.059, 7.858], [6.206, 0.037, 9.55], [3.183, 5.363, 9.567], [7.787, 2.725, 9.587], [6.299, 5.377, 9.671], [9.279, 5.4, 9.662], [10.845, 2.662, 9.678], [4.645, 2.66, 9.734], [0.013, 0.008, 9.755], [7.678, 8.049, 9.792], [10.898, 6.269, 10.137], [7.721, 0.951, 10.151], [3.066, 3.613, 10.189], [4.65, 0.822, 10.264], [4.714, 6.222, 10.267], [6.256, 3.558, 10.292], [9.298, 3.636, 10.3], [1.492, 0.938, 10.376], [7.808, 6.246, 10.433], [11.142, 6.295, 11.524], [9.382, 3.524, 11.831], [6.416, 3.774, 11.843], [7.392, 1.21, 12.151], [4.911, 5.529, 12.211], [2.788, 3.964, 12.212], [4.996, 0.292, 12.232], [3.158, 1.862, 12.604], [13.624, 7.91, 12.618], [7.691, 5.589, 12.658], [0.979, 1.63, 12.72], [4.989, 2.782, 13.389], [11.859, 6.775, 13.403], [7.817, 3.152, 13.864], [10.149, 4.428, 13.964], [9.558, 6.783, 14.051], [3.246, 0.369, 14.185], [8.453, 0.754, 14.18], [5.539, 7.114, 14.184], [2.614, 2.749, 14.183], [6.084, 4.826, 14.237], [3.765, 4.786, 14.826], [6.098, 0.758, 14.844], [7.87, 5.842, 15.414], [10.159, 1.816, 15.424], [5.525, 5.789, 16.112], [7.853, 1.814, 16.063], [10.706, 6.159, 16.086], [3.751, 2.147, 16.136], [6.136, 3.467, 16.114], [13.08, 7.522, 16.142], [9.004, 7.876, 16.194], [11.294, 3.836, 16.096], [8.986, 3.814, 16.754], [6.663, 7.845, 16.807], [3.729, 4.863, 17.462], [6.077, 0.85, 17.473], [10.716, 4.864, 18.104], [3.738, 0.832, 18.124], [6.616, 5.204, 18.122], [8.949, 1.175, 18.115], [1.999, 2.533, 18.12], [8.992, 6.557, 18.126], [4.881, 6.901, 18.17], [7.217, 2.881, 18.165], [4.895, 2.851, 18.824], [11.882, 6.876, 18.788], [8.95, 3.918, 19.429], [6.616, 7.949, 19.444], [6.634, 3.882, 20.085], [13.604, 7.921, 20.072], [2.526, 4.248, 20.145], [4.859, 0.213, 20.143], [7.205, 1.547, 20.139], [4.889, 5.588, 20.165], [10.113, 5.936, 20.112], [3.126, 1.893, 20.113], [10.088, 1.89, 20.808], [7.79, 5.94, 20.821]]}, "structure_relaxed_in_r2scan": {"lattice_angstrom": [[9.318, 0.0, 0.0], [4.659, 8.069, 0.0], [-1.484, -2.147, 37.272]], "species": ["W", "W", "W", "W", "W", "W", "B", "B", "B", "B", "W", "W", "W", "W", "B", "B", "W", "W", "W", "W", "B", "B", "N", "N", "N", "N", "B", "N", "N", "N", "N", "N", "Al", "Al", "Al", "Al", "Al", "Al", "Al", "Al", "Al", "N", "N", "N", "N", "N", "N", "N", "N", "N", "Al", "Al", "Al", "Al", "Al", "Al", "Al", "Al", "Al", "N", "N", "N", "N", "N", "N", "N", "N", "N", "Al", "Al", "Al", "Al", "Al", "Al", "Al", "Al", "Al", "N", "N", "N", "N", "N", "N", "N", "N", "N", "Al", "Al", "Al", "Al", "Al", "Al", "Al", "Al", "Al", "N", "N", "N", "N", "N", "N", "N", "N", "N", "Al", "Al", "Al", "Al", "Al", "Al", "Al", "Al", "Al", "N", "N", "N", "N", "N", "N", "N", "N", "N", "Al", "Al", "Al", "Al", "Al", "Al", "Al", "Al", "Al", "N", "N", "N", "N", "N", "N", "N", "N", "N", "Al", "Al", "Al", "Al", "Al", "Al", "Al", "Al", "Al", "N", "N", "N", "N", "N", "N", "N", "N", "N", "Al", "Al", "Al", "Al", "Al", "Al", "Al", "Al", "Al", "N", "N", "N", "N", "N", "N", "N", "N", "N", "Al", "Al", "Al", "Al", "Al", "Al", "Al", "Al", "Al", "N", "N", "N", "N", "N", "N", "N", "N", "N", "B", "B", "B", "W", "W", "W", "W", "B", "B", "W", "W", "W", "W", "W", "W", "B", "W", "B", "W", "B", "B", "W", "W", "W", "W", "B", "B", "W", "W", "W", "W", "B", "B", "W", "W", "W", "W", "B", "B", "W", "W", "W", "W", "B", "B", "W", "W", "W", "W", "B", "B", "W", "W", "W", "W", "B", "B", "W", "W"], "cartesian_positions_angstrom": [[8.608, 1.137, -15.86], [6.311, 5.178, -15.763], [11.504, 6.854, -15.201], [2.134, 1.517, -15.233], [4.507, 2.764, -15.196], [9.17, 5.485, -15.215], [3.91, 5.146, -15.252], [6.297, 1.115, -15.19], [9.742, 3.192, -15.09], [7.432, 7.296, -15.078], [7.474, 3.041, -14.42], [5.096, 7.212, -14.41], [11.502, 4.165, -13.764], [4.539, 0.212, -13.784], [12.598, 6.193, -13.349], [2.241, 0.187, -13.417], [4.985, 4.594, -13.29], [9.84, 1.872, -13.202], [7.385, 0.446, -13.178], [7.516, 6.008, -13.17], [9.701, 5.419, -13.115], [4.555, 2.347, -13.07], [9.184, 0.184, -12.33], [7.692, 2.524, -12.281], [3.275, 5.3, -12.232], [7.661, 7.894, -12.245], [6.512, 3.424, -12.213], [5.858, 0.078, -12.194], [10.957, 2.981, -12.176], [9.09, 5.492, -11.932], [5.072, 2.909, -11.908], [6.485, 4.893, -11.854], [4.655, 8.066, -10.378], [3.122, 5.374, -10.344], [7.743, 8.058, -10.338], [10.793, 8.061, -10.302], [10.899, 2.749, -10.291], [7.793, 2.664, -10.256], [9.288, 5.388, -10.15], [4.695, 2.71, -10.101], [6.252, 5.332, -10.078], [1.537, 0.921, -9.757], [7.744, 0.86, -9.735], [4.67, 6.286, -9.719], [10.892, 6.273, -9.695], [3.122, 3.614, -9.649], [4.61, 0.891, -9.664], [9.32, 3.568, -9.652], [7.754, 6.321, -9.58], [6.271, 3.534, -9.512], [1.549, 0.902, -7.82], [7.761, 0.886, -7.805], [4.652, 6.287, -7.792], [10.885, 6.279, -7.786], [4.639, 0.886, -7.761], [3.104, 3.6, -7.753], [9.318, 3.572, -7.754], [7.762, 6.3, -7.716], [6.235, 3.565, -7.667], [0.001, 0.005, -7.201], [6.208, 0.001, -7.187], [1.558, 2.685, -7.18], [9.326, 5.378, -7.178], [12.43, 5.391, -7.172], [6.201, 5.386, -7.159], [4.648, 2.681, -7.156], [3.086, 0.02, -7.155], [7.789, 2.659, -7.14], [0.001, 0.003, -5.29], [10.872, 2.685, -5.278], [12.425, 5.385, -5.274], [7.757, 8.079, -5.266], [4.652, 2.685, -5.262], [6.206, 5.386, -5.263], [10.871, 8.068, -5.28], [7.777, 2.676, -5.255], [9.324, 5.379, -5.273], [7.765, 0.886, -4.676], [9.324, 3.588, -4.678], [10.872, 6.278, -4.68], [1.546, 0.898, -4.676], [3.103, 3.59, -4.68], [4.657, 6.282, -4.678], [4.66, 0.893, -4.677], [6.214, 3.584, -4.684], [7.767, 6.278, -4.683], [7.765, 0.897, -2.781], [9.318, 3.586, -2.781], [10.871, 6.276, -2.781], [1.553, 0.897, -2.781], [3.106, 3.586, -2.781], [4.659, 6.276, -2.781], [4.659, 0.897, -2.781], [6.212, 3.586, -2.781], [7.765, 6.276, -2.781], [0.0, 0.0, -2.193], [10.871, 2.69, -2.193], [12.424, 5.38, -2.193], [7.765, 8.069, -2.193], [4.659, 2.69, -2.193], [6.212, 5.38, -2.193], [10.871, 8.069, -2.193], [7.765, 2.69, -2.193], [9.318, 5.38, -2.193], [0.0, 0.0, -0.294], [10.871, 2.69, -0.294], [12.424, 5.38, -0.294], [7.765, 8.069, -0.294], [4.659, 2.69, -0.294], [6.212, 5.38, -0.294], [10.871, 8.069, -0.294], [7.765, 2.69, -0.294], [9.318, 5.38, -0.294], [7.765, 0.897, 0.294], [9.318, 3.586, 0.294], [10.871, 6.276, 0.294], [1.553, 0.897, 0.294], [3.106, 3.586, 0.294], [4.659, 6.276, 0.294], [4.659, 0.897, 0.294], [6.212, 3.586, 0.294], [7.765, 6.276, 0.294], [7.765, 0.897, 2.193], [9.318, 3.586, 2.193], [10.871, 6.276, 2.193], [1.553, 0.897, 2.193], [3.106, 3.586, 2.193], [4.659, 6.276, 2.193], [4.659, 0.897, 2.193], [6.212, 3.586, 2.193], [7.765, 6.276, 2.193], [0.0, 0.0, 2.781], [10.871, 2.69, 2.781], [12.424, 5.38, 2.781], [7.765, 8.069, 2.781], [4.659, 2.69, 2.781], [6.212, 5.38, 2.781], [10.871, 8.069, 2.781], [7.765, 2.69, 2.781], [9.318, 5.38, 2.781], [0.006, -0.001, 4.679], [10.877, 2.684, 4.684], [12.433, 5.374, 4.684], [7.76, 8.072, 4.682], [4.656, 2.686, 4.68], [6.216, 5.378, 4.678], [10.869, 8.072, 4.684], [7.766, 2.689, 4.68], [9.319, 5.382, 4.668], [7.772, 0.895, 5.266], [9.324, 3.592, 5.254], [10.872, 6.271, 5.253], [1.552, 0.892, 5.292], [3.11, 3.58, 5.281], [4.671, 6.277, 5.27], [4.651, 0.896, 5.281], [6.208, 3.584, 5.27], [7.77, 6.278, 5.273], [10.876, 6.269, 7.137], [9.334, 3.595, 7.14], [7.786, 0.891, 7.164], [6.205, 3.583, 7.166], [4.686, 6.285, 7.17], [7.772, 6.285, 7.17], [3.111, 3.569, 7.19], [4.631, 0.895, 7.188], [1.541, 0.886, 7.211], [6.21, -0.005, 7.699], [3.123, 5.389, 7.708], [7.781, 2.706, 7.713], [10.857, 2.691, 7.765], [6.238, 5.372, 7.773], [9.325, 5.382, 7.766], [4.652, 8.053, 7.805], [4.67, 2.681, 7.809], [7.748, 8.055, 7.82], [6.207, 0.036, 9.551], [3.18, 5.359, 9.571], [7.8, 2.721, 9.576], [6.309, 5.372, 9.676], [9.288, 5.396, 9.66], [10.856, 2.658, 9.688], [4.641, 2.663, 9.75], [0.003, 0.003, 9.768], [7.677, 8.047, 9.775], [10.901, 6.277, 10.124], [7.717, 0.96, 10.128], [3.065, 3.621, 10.148], [4.65, 0.816, 10.227], [4.724, 6.209, 10.242], [6.268, 3.552, 10.246], [9.304, 3.628, 10.276], [1.497, 0.923, 10.307], [7.813, 6.256, 10.391], [11.141, 6.243, 11.528], [9.464, 3.466, 11.784], [6.389, 3.764, 11.788], [7.352, 1.226, 12.149], [4.912, 5.512, 12.2], [2.726, 3.982, 12.231], [4.952, 0.261, 12.207], [3.183, 1.851, 12.551], [13.579, 7.909, 12.578], [7.646, 5.668, 12.679], [0.998, 1.606, 12.694], [4.96, 2.825, 13.336], [11.848, 6.826, 13.414], [7.789, 3.142, 13.862], [10.134, 4.452, 13.945], [9.54, 6.74, 13.952], [3.226, 0.375, 14.152], [8.397, 0.781, 14.166], [5.49, 7.099, 14.138], [2.601, 2.733, 14.138], [6.055, 4.813, 14.241], [3.726, 4.772, 14.817], [6.04, 0.724, 14.838], [7.856, 5.87, 15.382], [10.134, 1.829, 15.396], [5.516, 5.755, 16.032], [7.845, 1.79, 15.942], [10.655, 6.203, 16.05], [3.705, 2.191, 16.111], [6.119, 3.449, 16.12], [13.059, 7.525, 16.137], [8.937, 7.941, 16.25], [11.23, 3.887, 16.134], [8.92, 3.808, 16.726], [6.604, 7.831, 16.761], [3.7, 4.916, 17.434], [6.063, 0.894, 17.441], [10.696, 4.837, 17.976], [3.728, 0.793, 17.994], [6.566, 5.256, 18.076], [8.903, 1.234, 18.068], [1.966, 2.527, 18.114], [8.967, 6.549, 18.12], [4.815, 6.981, 18.209], [7.151, 2.941, 18.22], [4.821, 2.867, 18.804], [11.808, 6.892, 18.775], [8.934, 3.996, 19.395], [6.588, 8.022, 19.406], [6.598, 3.873, 19.99], [13.574, 7.93, 19.968], [2.46, 4.342, 20.103], [4.776, 0.288, 20.101], [7.174, 1.568, 20.14], [4.856, 5.61, 20.138], [10.033, 6.054, 20.176], [3.046, 2.022, 20.194], [10.02, 1.936, 20.782], [7.708, 5.966, 20.773]]}}, {"contact_face": "(110)", "contact_strains_percent": [2.6, -2.1], "area_angstrom2": 75.2, "formula": "Al81B31N89W48", "electron_barrier_eV": 1.8, "hole_barrier_eV": 3.81, "interface_energy_J_per_m2": 3.46, "rough_electron_barrier_at_the_opposite_face_eV": 2.62, "k_mesh": [4, 4, 1], "largest_force_eV_per_angstrom": 0.115, "relaxation_settled": true, "thickest_mixed_layer_angstrom": 0.2, "contact_atoms": 79, "contact_atoms_over_3.6_angstrom_from_the_semiconductors": 43, "structure_from_the_learned_potential": {"lattice_angstrom": [[9.318, 0.0, 0.0], [4.659, 8.069, 0.0], [-5.006, -0.644, 36.395]], "species": ["W", "W", "W", "W", "W", "W", "W", "W", "W", "W", "W", "W", "B", "B", "B", "B", "B", "B", "B", "B", "N", "N", "N", "B", "N", "N", "N", "N", "N", "Al", "Al", "Al", "Al", "Al", "Al", "Al", "Al", "Al", "N", "N", "N", "N", "N", "N", "N", "N", "N", "Al", "Al", "Al", "Al", "Al", "Al", "Al", "Al", "Al", "N", "N", "N", "N", "N", "N", "N", "N", "N", "Al", "Al", "Al", "Al", "Al", "Al", "Al", "Al", "Al", "N", "N", "N", "N", "N", "N", "N", "N", "N", "Al", "Al", "Al", "Al", "Al", "Al", "Al", "Al", "Al", "N", "N", "N", "N", "N", "N", "N", "N", "N", "Al", "Al", "Al", "Al", "Al", "Al", "Al", "Al", "Al", "N", "N", "N", "N", "N", "N", "N", "N", "N", "Al", "Al", "Al", "Al", "Al", "Al", "Al", "Al", "Al", "N", "N", "N", "N", "N", "N", "N", "N", "N", "Al", "Al", "Al", "Al", "Al", "Al", "Al", "Al", "Al", "N", "N", "N", "N", "N", "N", "N", "N", "N", "Al", "Al", "Al", "Al", "Al", "Al", "Al", "Al", "Al", "N", "N", "N", "N", "N", "N", "N", "N", "N", "Al", "Al", "Al", "Al", "Al", "Al", "Al", "Al", "Al", "N", "N", "N", "N", "N", "N", "N", "N", "N", "B", "B", "B", "B", "B", "B", "W", "W", "W", "W", "W", "W", "W", "W", "W", "W", "W", "W", "W", "W", "W", "W", "B", "B", "B", "B", "B", "B", "B", "B", "W", "W", "W", "W", "W", "W", "W", "W", "W", "W", "W", "W", "W", "W", "W", "W", "B", "B", "B", "B", "B", "B", "B", "B", "W", "W", "W", "W"], "cartesian_positions_angstrom": [[5.452, 7.127, -14.995], [7.773, 5.794, -15.025], [3.055, 3.154, -14.948], [12.436, 5.844, -14.99], [5.42, 1.815, -14.967], [10.101, 1.772, -14.961], [7.779, 3.144, -14.907], [10.175, 7.217, -14.52], [5.201, 4.486, -13.559], [3.116, 0.352, -13.567], [10.04, 4.498, -13.511], [7.841, 0.585, -13.477], [0.946, 0.299, -13.079], [4.028, 2.372, -13.076], [6.803, 6.39, -13.057], [2.053, 2.325, -13.034], [8.63, 6.327, -12.962], [6.45, 2.576, -12.837], [8.991, 2.59, -12.812], [11.751, 6.46, -12.816], [11.103, 7.628, -12.308], [5.124, 2.79, -12.152], [3.481, 5.618, -12.128], [4.696, 6.426, -12.088], [10.328, 2.86, -12.11], [7.714, 2.39, -12.099], [4.662, 7.91, -12.036], [9.191, 5.405, -12.009], [5.999, 5.729, -11.991], [10.89, 7.986, -10.389], [3.111, 0.028, -10.208], [4.726, 2.718, -10.291], [10.79, 2.739, -10.259], [3.13, 5.364, -10.219], [7.748, 2.652, -10.192], [9.289, 5.368, -10.176], [6.236, 5.406, -10.138], [9.305, 0.025, -10.127], [4.698, 0.888, -9.783], [3.109, 3.556, -9.755], [1.568, 0.932, -9.695], [10.88, 6.238, -9.678], [7.718, 0.858, -9.649], [7.768, 6.334, -9.633], [6.238, 3.608, -9.637], [9.264, 3.583, -9.602], [4.659, 6.282, -9.589], [4.68, 0.893, -7.798], [3.107, 3.576, -7.79], [1.561, 0.915, -7.747], [10.874, 6.269, -7.762], [7.74, 0.884, -7.742], [7.77, 6.294, -7.72], [6.219, 3.588, -7.733], [9.301, 3.584, -7.717], [4.656, 6.275, -7.702], [4.657, 2.68, -7.207], [1.558, 2.698, -7.182], [3.119, 0.024, -7.19], [9.322, 0.015, -7.18], [10.857, 8.056, -7.173], [3.101, 5.36, -7.179], [9.317, 5.385, -7.168], [6.221, 5.382, -7.161], [7.755, 2.674, -7.156], [0.002, 0.005, -5.265], [10.876, 2.693, -5.269], [12.42, 5.371, -5.268], [7.771, 8.079, -5.268], [4.657, 2.685, -5.28], [6.215, 5.38, -5.256], [10.866, 8.065, -5.265], [7.762, 2.684, -5.257], [9.32, 5.382, -5.262], [7.763, 0.891, -4.685], [9.318, 3.585, -4.688], [10.872, 6.273, -4.684], [1.554, 0.899, -4.69], [3.109, 3.582, -4.687], [4.656, 6.277, -4.693], [4.661, 0.899, -4.686], [6.207, 3.584, -4.688], [7.767, 6.283, -4.689], [7.765, 0.897, -2.781], [9.318, 3.586, -2.781], [10.871, 6.276, -2.781], [1.553, 0.897, -2.781], [3.106, 3.586, -2.781], [4.659, 6.276, -2.781], [4.659, 0.897, -2.781], [6.212, 3.586, -2.781], [7.765, 6.276, -2.781], [0.0, 0.0, -2.193], [10.871, 2.69, -2.193], [12.424, 5.38, -2.193], [7.765, 8.069, -2.193], [4.659, 2.69, -2.193], [6.212, 5.38, -2.193], [10.871, 8.069, -2.193], [7.765, 2.69, -2.193], [9.318, 5.38, -2.193], [0.0, 0.0, -0.294], [10.871, 2.69, -0.294], [12.424, 5.38, -0.294], [7.765, 8.069, -0.294], [4.659, 2.69, -0.294], [6.212, 5.38, -0.294], [10.871, 8.069, -0.294], [7.765, 2.69, -0.294], [9.318, 5.38, -0.294], [7.765, 0.897, 0.294], [9.318, 3.586, 0.294], [10.871, 6.276, 0.294], [1.553, 0.897, 0.294], [3.106, 3.586, 0.294], [4.659, 6.276, 0.294], [4.659, 0.897, 0.294], [6.212, 3.586, 0.294], [7.765, 6.276, 0.294], [7.765, 0.897, 2.193], [9.318, 3.586, 2.193], [10.871, 6.276, 2.193], [1.553, 0.897, 2.193], [3.106, 3.586, 2.193], [4.659, 6.276, 2.193], [4.659, 0.897, 2.193], [6.212, 3.586, 2.193], [7.765, 6.276, 2.193], [0.0, 0.0, 2.781], [10.871, 2.69, 2.781], [12.424, 5.38, 2.781], [7.765, 8.069, 2.781], [4.659, 2.69, 2.781], [6.212, 5.38, 2.781], [10.871, 8.069, 2.781], [7.765, 2.69, 2.781], [9.318, 5.38, 2.781], [0.002, -0.002, 4.669], [10.864, 2.691, 4.67], [12.432, 5.384, 4.667], [7.764, 8.068, 4.662], [4.664, 2.695, 4.668], [6.211, 5.381, 4.669], [10.878, 8.071, 4.668], [7.766, 2.69, 4.672], [9.316, 5.372, 4.67], [7.775, 0.898, 5.297], [9.31, 3.581, 5.305], [10.871, 6.272, 5.262], [1.552, 0.893, 5.282], [3.103, 3.588, 5.263], [4.666, 6.28, 5.312], [4.658, 0.895, 5.266], [6.218, 3.594, 5.297], [7.761, 6.276, 5.282], [10.869, 6.266, 7.128], [3.096, 3.589, 7.129], [4.661, 0.898, 7.132], [7.758, 6.274, 7.156], [1.547, 0.893, 7.157], [7.782, 0.906, 7.184], [6.228, 3.596, 7.185], [4.678, 6.287, 7.205], [9.287, 3.569, 7.2], [10.875, 8.058, 7.73], [4.651, 2.697, 7.733], [3.104, 5.377, 7.766], [9.31, 5.389, 7.767], [1.558, 2.679, 7.77], [7.76, 8.067, 7.784], [6.236, 5.39, 7.867], [0.023, 0.015, 7.867], [7.734, 2.671, 7.87], [10.924, 8.065, 9.563], [4.681, 2.732, 9.567], [12.42, 5.374, 9.622], [9.322, 5.353, 9.624], [10.852, 2.708, 9.628], [3.144, 0.02, 9.622], [6.246, 5.367, 9.772], [9.326, 0.034, 9.773], [7.698, 2.649, 9.826], [4.71, 0.918, 10.097], [9.283, 3.567, 10.167], [10.878, 6.294, 10.22], [4.629, 6.258, 10.255], [3.126, 3.582, 10.229], [7.734, 0.815, 10.371], [6.125, 3.597, 10.374], [7.841, 6.33, 10.419], [1.643, 0.937, 10.426], [4.734, 0.921, 11.516], [10.531, 5.932, 11.674], [4.377, 6.121, 11.738], [2.64, 3.479, 11.687], [8.54, 5.864, 11.817], [1.572, 1.775, 11.823], [9.714, 3.818, 12.229], [12.05, 7.844, 12.283], [5.073, 3.813, 12.288], [7.342, 7.834, 12.345], [12.054, 5.19, 13.36], [5.112, 1.182, 13.521], [2.781, 2.478, 13.647], [9.745, 6.542, 13.65], [5.112, 6.534, 13.678], [7.412, 5.148, 13.601], [9.711, 1.173, 13.614], [7.438, 2.507, 13.747], [5.089, 3.893, 14.896], [7.417, 7.909, 14.906], [9.762, 3.889, 14.929], [12.089, 7.912, 14.876], [11.096, 5.841, 15.52], [8.725, 1.821, 15.596], [6.416, 5.848, 15.598], [4.074, 1.816, 15.574], [8.416, 5.846, 15.57], [6.115, 1.814, 15.584], [3.758, 5.836, 15.526], [1.451, 1.816, 15.568], [9.756, 7.827, 16.21], [7.419, 3.777, 16.222], [5.087, 7.833, 16.252], [2.768, 3.797, 16.187], [7.42, 6.519, 17.589], [5.091, 2.487, 17.575], [12.083, 6.504, 17.556], [9.75, 2.476, 17.581], [9.752, 5.194, 17.482], [7.419, 1.15, 17.51], [5.095, 5.212, 17.533], [2.768, 1.164, 17.506], [7.413, 3.877, 18.87], [9.75, 7.902, 18.864], [2.769, 3.865, 18.841], [5.098, 7.924, 18.925], [4.09, 5.892, 19.564], [1.73, 1.824, 19.518], [8.682, 5.84, 19.478], [6.33, 1.807, 19.492], [10.809, 5.839, 19.469], [8.463, 1.817, 19.508], [6.123, 5.888, 19.572], [3.826, 1.823, 19.522], [12.093, 7.829, 20.21], [9.754, 3.794, 20.18], [7.424, 7.856, 20.221], [5.078, 3.849, 20.188]]}, "structure_relaxed_in_r2scan": {"lattice_angstrom": [[9.318, 0.0, 0.0], [4.659, 8.069, 0.0], [-4.9, -0.635, 36.334]], "species": ["W", "W", "W", "W", "W", "W", "W", "W", "W", "W", "W", "W", "B", "B", "B", "B", "B", "B", "B", "B", "N", "N", "N", "B", "N", "N", "N", "N", "N", "Al", "Al", "Al", "Al", "Al", "Al", "Al", "Al", "Al", "N", "N", "N", "N", "N", "N", "N", "N", "N", "Al", "Al", "Al", "Al", "Al", "Al", "Al", "Al", "Al", "N", "N", "N", "N", "N", "N", "N", "N", "N", "Al", "Al", "Al", "Al", "Al", "Al", "Al", "Al", "Al", "N", "N", "N", "N", "N", "N", "N", "N", "N", "Al", "Al", "Al", "Al", "Al", "Al", "Al", "Al", "Al", "N", "N", "N", "N", "N", "N", "N", "N", "N", "Al", "Al", "Al", "Al", "Al", "Al", "Al", "Al", "Al", "N", "N", "N", "N", "N", "N", "N", "N", "N", "Al", "Al", "Al", "Al", "Al", "Al", "Al", "Al", "Al", "N", "N", "N", "N", "N", "N", "N", "N", "N", "Al", "Al", "Al", "Al", "Al", "Al", "Al", "Al", "Al", "N", "N", "N", "N", "N", "N", "N", "N", "N", "Al", "Al", "Al", "Al", "Al", "Al", "Al", "Al", "Al", "N", "N", "N", "N", "N", "N", "N", "N", "N", "Al", "Al", "Al", "Al", "Al", "Al", "Al", "Al", "Al", "N", "N", "N", "N", "N", "N", "N", "N", "N", "B", "B", "B", "B", "B", "B", "W", "W", "W", "W", "W", "W", "W", "W", "W", "W", "W", "W", "W", "W", "W", "W", "B", "B", "B", "B", "B", "B", "B", "B", "W", "W", "W", "W", "W", "W", "W", "W", "W", "W", "W", "W", "W", "W", "W", "W", "B", "B", "B", "B", "B", "B", "B", "B", "W", "W", "W", "W"], "cartesian_positions_angstrom": [[5.439, 7.142, -14.952], [7.767, 5.842, -14.995], [3.032, 3.18, -14.879], [12.391, 5.867, -14.939], [5.432, 1.838, -14.92], [10.096, 1.769, -14.906], [7.784, 3.158, -14.854], [10.153, 7.254, -14.452], [5.191, 4.468, -13.539], [3.168, 0.399, -13.529], [9.989, 4.543, -13.511], [7.824, 0.566, -13.476], [1.019, 0.216, -13.001], [4.055, 2.425, -13.054], [6.741, 6.506, -13.028], [2.081, 2.372, -13.004], [8.608, 6.396, -12.925], [6.442, 2.577, -12.823], [9.02, 2.572, -12.806], [11.746, 6.458, -12.806], [11.095, 7.624, -12.296], [5.138, 2.808, -12.11], [3.485, 5.616, -12.118], [4.683, 6.442, -12.121], [10.339, 2.854, -12.098], [7.727, 2.408, -12.106], [4.646, 7.922, -12.013], [9.144, 5.424, -12.004], [5.991, 5.752, -11.99], [10.882, 7.99, -10.408], [3.105, 0.034, -10.387], [4.726, 2.707, -10.278], [10.795, 2.726, -10.264], [3.138, 5.366, -10.242], [7.752, 2.658, -10.211], [9.286, 5.372, -10.189], [6.237, 5.415, -10.169], [9.305, 0.02, -10.138], [4.69, 0.88, -9.777], [3.109, 3.556, -9.74], [1.567, 0.924, -9.691], [10.884, 6.237, -9.672], [7.718, 0.865, -9.644], [7.767, 6.349, -9.644], [6.242, 3.615, -9.63], [9.27, 3.584, -9.596], [4.659, 6.279, -9.572], [4.669, 0.883, -7.832], [3.107, 3.575, -7.801], [1.568, 0.907, -7.777], [10.877, 6.27, -7.776], [7.741, 0.884, -7.754], [7.766, 6.306, -7.754], [6.224, 3.594, -7.743], [9.301, 3.585, -7.726], [4.657, 6.274, -7.71], [4.66, 2.679, -7.204], [1.557, 2.695, -7.177], [3.117, 0.023, -7.174], [9.323, 0.015, -7.169], [10.855, 8.057, -7.17], [3.102, 5.359, -7.165], [9.315, 5.389, -7.167], [6.223, 5.386, -7.149], [7.755, 2.674, -7.146], [0.002, 0.007, -5.27], [10.875, 2.691, -5.277], [12.419, 5.371, -5.27], [7.77, 8.08, -5.277], [4.656, 2.683, -5.29], [6.218, 5.382, -5.26], [10.863, 8.066, -5.275], [7.761, 2.684, -5.26], [9.318, 5.384, -5.272], [7.761, 0.891, -4.676], [9.318, 3.587, -4.68], [10.871, 6.274, -4.676], [1.555, 0.9, -4.678], [3.11, 3.581, -4.679], [4.657, 6.277, -4.682], [4.661, 0.899, -4.676], [6.206, 3.584, -4.679], [7.768, 6.284, -4.676], [7.765, 0.897, -2.781], [9.318, 3.586, -2.781], [10.871, 6.276, -2.781], [1.553, 0.897, -2.781], [3.106, 3.586, -2.781], [4.659, 6.276, -2.781], [4.659, 0.897, -2.781], [6.212, 3.586, -2.781], [7.765, 6.276, -2.781], [0.0, 0.0, -2.193], [10.871, 2.69, -2.193], [12.424, 5.38, -2.193], [7.765, 8.069, -2.193], [4.659, 2.69, -2.193], [6.212, 5.38, -2.193], [10.871, 8.069, -2.193], [7.765, 2.69, -2.193], [9.318, 5.38, -2.193], [0.0, 0.0, -0.294], [10.871, 2.69, -0.294], [12.424, 5.38, -0.294], [7.765, 8.069, -0.294], [4.659, 2.69, -0.294], [6.212, 5.38, -0.294], [10.871, 8.069, -0.294], [7.765, 2.69, -0.294], [9.318, 5.38, -0.294], [7.765, 0.897, 0.294], [9.318, 3.586, 0.294], [10.871, 6.276, 0.294], [1.553, 0.897, 0.294], [3.106, 3.586, 0.294], [4.659, 6.276, 0.294], [4.659, 0.897, 0.294], [6.212, 3.586, 0.294], [7.765, 6.276, 0.294], [7.765, 0.897, 2.193], [9.318, 3.586, 2.193], [10.871, 6.276, 2.193], [1.553, 0.897, 2.193], [3.106, 3.586, 2.193], [4.659, 6.276, 2.193], [4.659, 0.897, 2.193], [6.212, 3.586, 2.193], [7.765, 6.276, 2.193], [0.0, 0.0, 2.781], [10.871, 2.69, 2.781], [12.424, 5.38, 2.781], [7.765, 8.069, 2.781], [4.659, 2.69, 2.781], [6.212, 5.38, 2.781], [10.871, 8.069, 2.781], [7.765, 2.69, 2.781], [9.318, 5.38, 2.781], [0.002, -0.001, 4.678], [10.862, 2.688, 4.681], [12.432, 5.386, 4.674], [7.762, 8.069, 4.672], [4.663, 2.694, 4.681], [6.213, 5.383, 4.677], [10.875, 8.072, 4.68], [7.763, 2.69, 4.678], [9.312, 5.373, 4.681], [7.775, 0.898, 5.284], [9.306, 3.58, 5.28], [10.871, 6.272, 5.248], [1.552, 0.89, 5.274], [3.102, 3.591, 5.245], [4.67, 6.281, 5.296], [4.655, 0.895, 5.264], [6.219, 3.596, 5.284], [7.76, 6.28, 5.273], [10.875, 6.27, 7.13], [3.099, 3.596, 7.125], [4.655, 0.897, 7.155], [7.755, 6.28, 7.166], [1.55, 0.885, 7.168], [7.781, 0.904, 7.192], [6.232, 3.6, 7.192], [4.683, 6.289, 7.208], [9.278, 3.565, 7.188], [10.876, 8.06, 7.711], [4.654, 2.708, 7.7], [3.113, 5.384, 7.734], [9.312, 5.383, 7.707], [1.552, 2.685, 7.698], [7.758, 8.063, 7.782], [6.234, 5.392, 7.853], [0.016, 0.009, 7.847], [7.731, 2.668, 7.846], [10.914, 8.071, 9.574], [4.678, 2.743, 9.558], [12.427, 5.381, 9.617], [9.321, 5.343, 9.58], [10.838, 2.705, 9.571], [3.153, 0.028, 9.683], [6.271, 5.378, 9.802], [9.335, 0.044, 9.791], [7.708, 2.65, 9.854], [4.727, 0.954, 10.06], [9.301, 3.574, 10.113], [10.867, 6.276, 10.131], [4.644, 6.261, 10.269], [3.097, 3.582, 10.13], [7.734, 0.808, 10.368], [6.128, 3.605, 10.356], [7.884, 6.296, 10.379], [1.613, 0.976, 10.332], [4.542, 0.901, 11.506], [10.589, 5.988, 11.604], [4.399, 6.088, 11.743], [2.707, 3.469, 11.602], [8.621, 5.839, 11.773], [1.607, 1.77, 11.746], [9.76, 3.791, 12.215], [12.058, 7.961, 12.356], [5.245, 3.69, 12.35], [7.482, 7.864, 12.432], [12.158, 5.229, 13.301], [5.228, 1.227, 13.513], [2.883, 2.485, 13.59], [9.842, 6.537, 13.612], [5.168, 6.508, 13.691], [7.478, 5.153, 13.567], [9.811, 1.172, 13.566], [7.553, 2.508, 13.738], [5.172, 3.915, 14.954], [7.52, 7.914, 14.943], [9.871, 3.911, 14.937], [12.179, 7.957, 14.932], [11.198, 5.857, 15.508], [8.853, 1.821, 15.585], [6.513, 5.854, 15.595], [4.165, 1.827, 15.565], [8.498, 5.855, 15.545], [6.21, 1.843, 15.592], [3.834, 5.852, 15.534], [1.538, 1.816, 15.547], [9.852, 7.818, 16.194], [7.529, 3.78, 16.191], [5.178, 7.823, 16.229], [2.859, 3.817, 16.175], [7.513, 6.509, 17.603], [5.184, 2.482, 17.589], [12.176, 6.504, 17.58], [9.844, 2.476, 17.574], [9.85, 5.232, 17.45], [7.523, 1.182, 17.507], [5.195, 5.234, 17.516], [2.86, 1.194, 17.511], [7.511, 3.916, 18.867], [9.857, 7.945, 18.866], [2.85, 3.863, 18.844], [5.193, 7.943, 18.896], [4.218, 5.908, 19.547], [1.844, 1.833, 19.525], [8.814, 5.841, 19.449], [6.45, 1.829, 19.484], [10.863, 5.838, 19.456], [8.551, 1.844, 19.513], [6.18, 5.917, 19.583], [3.904, 1.832, 19.529], [12.197, 7.834, 20.176], [9.847, 3.808, 20.155], [7.522, 7.84, 20.175], [5.178, 3.826, 20.113]]}}, {"contact_face": "(301)", "contact_strains_percent": [1.3, -3.2], "area_angstrom2": 41.8, "formula": "Al45B16N46W28", "electron_barrier_eV": 1.98, "hole_barrier_eV": 3.62, "interface_energy_J_per_m2": 3.32, "rough_electron_barrier_at_the_opposite_face_eV": 2.44, "k_mesh": [6, 4, 1], "largest_force_eV_per_angstrom": 0.079, "relaxation_settled": true, "thickest_mixed_layer_angstrom": 0.0, "contact_atoms": 44, "contact_atoms_over_3.6_angstrom_from_the_semiconductors": 27, "structure_from_the_learned_potential": {"lattice_angstrom": [[4.659, 2.69, 0.0], [-6.212, 5.38, 0.0], [-1.779, 0.089, 35.656]], "species": ["W", "W", "B", "W", "W", "B", "W", "W", "B", "W", "W", "B", "N", "Al", "Al", "Al", "Al", "Al", "N", "N", "N", "N", "N", "Al", "Al", "Al", "Al", "Al", "N", "N", "N", "N", "N", "Al", "Al", "Al", "Al", "Al", "N", "N", "N", "N", "N", "Al", "Al", "Al", "Al", "Al", "N", "N", "N", "N", "N", "Al", "Al", "Al", "Al", "Al", "N", "N", "N", "N", "N", "Al", "Al", "Al", "Al", "Al", "N", "N", "N", "N", "N", "Al", "Al", "Al", "Al", "Al", "N", "N", "N", "N", "N", "Al", "Al", "Al", "Al", "Al", "N", "N", "N", "N", "N", "Al", "Al", "Al", "Al", "Al", "N", "N", "N", "N", "N", "B", "B", "W", "W", "W", "B", "W", "B", "W", "W", "B", "W", "W", "B", "W", "W", "B", "W", "W", "B", "W", "W", "B", "W", "W", "B", "W", "W", "B", "W", "W", "B"], "cartesian_positions_angstrom": [[1.82, 4.398, -14.912], [-3.25, 4.44, -14.76], [-0.585, 1.558, -14.396], [-2.839, 7.296, -14.133], [-0.828, 5.444, -13.789], [-1.477, 3.06, -13.749], [-5.183, 5.675, -13.209], [0.663, 3.073, -12.965], [-2.984, 5.588, -12.627], [-3.144, 3.345, -12.339], [3.236, 3.848, -12.278], [2.389, 1.742, -12.201], [-0.048, 4.871, -11.986], [-3.138, 5.458, -10.349], [-6.134, 5.365, -10.332], [1.551, 2.637, -10.249], [-0.075, 5.287, -10.159], [-1.495, 2.733, -10.171], [-3.136, 3.611, -9.788], [3.13, 3.588, -9.746], [-1.575, 6.282, -9.696], [-4.654, 6.26, -9.605], [0.041, 3.544, -9.548], [-3.117, 3.602, -7.763], [3.114, 3.581, -7.754], [-1.57, 6.288, -7.76], [-4.656, 6.267, -7.72], [0.019, 3.573, -7.674], [-1.573, 2.686, -7.201], [-0.002, 5.395, -7.199], [-3.097, 5.369, -7.176], [4.651, 2.691, -7.173], [1.58, 2.683, -7.156], [-3.101, 5.376, -5.26], [-1.562, 2.686, -5.264], [-0.002, 5.389, -5.268], [-0.001, -0.0, -5.258], [1.565, 2.687, -5.249], [1.556, 0.892, -4.69], [-3.108, 3.584, -4.69], [-1.553, 6.276, -4.69], [3.11, 3.59, -4.684], [-0.003, 3.587, -4.708], [1.553, 0.897, -2.781], [-3.106, 3.586, -2.781], [-1.553, 6.276, -2.781], [3.106, 3.586, -2.781], [0.0, 3.586, -2.781], [-3.106, 5.38, -2.193], [-1.553, 2.69, -2.193], [0.0, 5.38, -2.193], [0.0, 0.0, -2.193], [1.553, 2.69, -2.193], [-3.106, 5.38, -0.294], [-1.553, 2.69, -0.294], [0.0, 5.38, -0.294], [0.0, 0.0, -0.294], [1.553, 2.69, -0.294], [1.553, 0.897, 0.294], [-3.106, 3.586, 0.294], [-1.553, 6.276, 0.294], [3.106, 3.586, 0.294], [0.0, 3.586, 0.294], [1.553, 0.897, 2.193], [-3.106, 3.586, 2.193], [-1.553, 6.276, 2.193], [3.106, 3.586, 2.193], [0.0, 3.586, 2.193], [-3.106, 5.38, 2.781], [-1.553, 2.69, 2.781], [0.0, 5.38, 2.781], [0.0, 0.0, 2.781], [1.553, 2.69, 2.781], [-3.104, 5.378, 4.677], [-1.552, 2.693, 4.674], [-0.002, 5.381, 4.671], [0.003, -0.004, 4.664], [1.554, 2.691, 4.671], [1.55, 0.894, 5.277], [-3.112, 3.583, 5.29], [-1.553, 6.277, 5.297], [3.115, 3.584, 5.268], [0.001, 3.592, 5.284], [3.127, 3.584, 7.143], [1.547, 0.9, 7.153], [-0.002, 3.594, 7.17], [-3.124, 3.57, 7.177], [-1.55, 6.283, 7.187], [1.575, 2.696, 7.744], [-1.555, 2.681, 7.758], [-3.121, 5.378, 7.775], [0.014, 0.011, 7.825], [-0.021, 5.374, 7.841], [1.634, 2.746, 9.601], [-3.095, 5.344, 9.616], [-1.548, 2.62, 9.62], [4.638, 2.694, 9.724], [-0.051, 5.367, 9.75], [0.038, 3.514, 10.193], [-3.099, 3.539, 10.217], [1.608, 0.979, 10.318], [-1.618, 6.299, 10.33], [3.11, 3.592, 10.332], [0.052, 2.908, 11.568], [0.941, 1.312, 11.687], [-2.706, 3.862, 12.172], [-3.017, 6.397, 12.156], [-1.162, 1.332, 12.677], [-0.576, 3.681, 12.885], [-5.351, 4.813, 13.024], [-1.365, 5.258, 13.368], [1.245, 2.421, 13.634], [0.84, 5.102, 13.947], [3.477, 2.158, 14.24], [-3.404, 5.263, 14.696], [-1.427, 3.33, 14.816], [2.569, 3.774, 14.958], [-1.009, 6.285, 15.53], [0.128, 0.911, 15.538], [-3.426, 3.374, 16.111], [2.553, 1.926, 16.425], [0.576, 3.766, 16.427], [-4.372, 5.03, 16.822], [-1.678, 2.083, 17.248], [-2.116, 4.788, 17.395], [0.574, 1.845, 17.782], [0.296, 5.808, 18.223], [-1.697, 7.664, 18.147], [-0.384, 3.514, 18.543], [-3.922, 5.997, 18.981], [1.852, 3.297, 19.09], [-1.695, 5.801, 19.627], [-0.415, 1.607, 19.936], [-2.369, 3.533, 19.886], [3.615, 1.988, 20.298]]}, "structure_relaxed_in_r2scan": {"lattice_angstrom": [[4.659, 2.69, 0.0], [-6.212, 5.38, 0.0], [-1.76, 0.137, 35.727]], "species": ["W", "W", "B", "W", "W", "B", "W", "W", "B", "W", "W", "B", "N", "Al", "Al", "Al", "Al", "Al", "N", "N", "N", "N", "N", "Al", "Al", "Al", "Al", "Al", "N", "N", "N", "N", "N", "Al", "Al", "Al", "Al", "Al", "N", "N", "N", "N", "N", "Al", "Al", "Al", "Al", "Al", "N", "N", "N", "N", "N", "Al", "Al", "Al", "Al", "Al", "N", "N", "N", "N", "N", "Al", "Al", "Al", "Al", "Al", "N", "N", "N", "N", "N", "Al", "Al", "Al", "Al", "Al", "N", "N", "N", "N", "N", "Al", "Al", "Al", "Al", "Al", "N", "N", "N", "N", "N", "Al", "Al", "Al", "Al", "Al", "N", "N", "N", "N", "N", "B", "B", "W", "W", "W", "B", "W", "B", "W", "W", "B", "W", "W", "B", "W", "W", "B", "W", "W", "B", "W", "W", "B", "W", "W", "B", "W", "W", "B", "W", "W", "B"], "cartesian_positions_angstrom": [[1.878, 4.403, -15.004], [-3.196, 4.427, -14.784], [-0.52, 1.544, -14.478], [-2.754, 7.279, -14.184], [-0.766, 5.404, -13.862], [-1.426, 3.082, -13.824], [-5.114, 5.669, -13.288], [0.699, 3.074, -13.027], [-2.934, 5.586, -12.64], [-3.072, 3.339, -12.394], [3.294, 3.896, -12.405], [2.438, 1.783, -12.262], [0.039, 4.86, -12.026], [-3.122, 5.454, -10.371], [-6.163, 5.379, -10.356], [1.548, 2.646, -10.267], [-0.068, 5.287, -10.205], [-1.5, 2.702, -10.193], [-3.143, 3.608, -9.77], [3.115, 3.575, -9.673], [-1.562, 6.278, -9.692], [-4.652, 6.254, -9.619], [0.028, 3.552, -9.551], [-3.116, 3.602, -7.801], [3.112, 3.578, -7.764], [-1.562, 6.286, -7.788], [-4.655, 6.266, -7.752], [0.015, 3.575, -7.699], [-1.574, 2.69, -7.181], [0.001, 5.395, -7.182], [-3.095, 5.372, -7.173], [4.657, 2.688, -7.161], [1.571, 2.679, -7.144], [-3.1, 5.376, -5.275], [-1.563, 2.688, -5.275], [0.001, 5.389, -5.277], [0.0, -0.002, -5.269], [1.562, 2.685, -5.259], [1.557, 0.891, -4.676], [-3.107, 3.586, -4.676], [-1.552, 6.275, -4.677], [3.109, 3.589, -4.673], [-0.002, 3.588, -4.69], [1.553, 0.897, -2.781], [-3.106, 3.586, -2.781], [-1.553, 6.276, -2.781], [3.106, 3.586, -2.781], [0.0, 3.586, -2.781], [-3.106, 5.38, -2.193], [-1.553, 2.69, -2.193], [0.0, 5.38, -2.193], [0.0, 0.0, -2.193], [1.553, 2.69, -2.193], [-3.106, 5.38, -0.294], [-1.553, 2.69, -0.294], [0.0, 5.38, -0.294], [0.0, 0.0, -0.294], [1.553, 2.69, -0.294], [1.553, 0.897, 0.294], [-3.106, 3.586, 0.294], [-1.553, 6.276, 0.294], [3.106, 3.586, 0.294], [0.0, 3.586, 0.294], [1.553, 0.897, 2.193], [-3.106, 3.586, 2.193], [-1.553, 6.276, 2.193], [3.106, 3.586, 2.193], [0.0, 3.586, 2.193], [-3.106, 5.38, 2.781], [-1.553, 2.69, 2.781], [0.0, 5.38, 2.781], [0.0, 0.0, 2.781], [1.553, 2.69, 2.781], [-3.103, 5.38, 4.683], [-1.552, 2.696, 4.682], [-0.002, 5.383, 4.679], [0.003, -0.002, 4.673], [1.555, 2.695, 4.68], [1.553, 0.897, 5.261], [-3.112, 3.587, 5.279], [-1.552, 6.279, 5.287], [3.116, 3.589, 5.257], [0.002, 3.595, 5.272], [3.13, 3.59, 7.147], [1.55, 0.902, 7.15], [-0.0, 3.6, 7.173], [-3.123, 3.576, 7.182], [-1.548, 6.283, 7.196], [1.575, 2.699, 7.71], [-1.553, 2.689, 7.733], [-3.122, 5.382, 7.756], [0.017, 0.014, 7.784], [-0.014, 5.378, 7.82], [1.633, 2.748, 9.586], [-3.106, 5.358, 9.627], [-1.54, 2.623, 9.623], [4.642, 2.704, 9.714], [-0.042, 5.377, 9.764], [0.044, 3.524, 10.157], [-3.082, 3.555, 10.206], [1.583, 0.983, 10.276], [-1.613, 6.303, 10.275], [3.112, 3.589, 10.262], [0.078, 2.944, 11.549], [0.965, 1.358, 11.683], [-2.69, 3.93, 12.165], [-2.988, 6.463, 12.16], [-1.103, 1.391, 12.729], [-0.576, 3.733, 12.847], [-5.353, 4.88, 13.013], [-1.332, 5.333, 13.34], [1.271, 2.486, 13.671], [0.853, 5.124, 13.924], [3.505, 2.198, 14.244], [-3.381, 5.319, 14.694], [-1.408, 3.412, 14.801], [2.594, 3.87, 14.985], [-0.954, 6.363, 15.529], [0.162, 0.963, 15.579], [-3.374, 3.38, 16.085], [2.617, 1.989, 16.414], [0.617, 3.803, 16.431], [-4.348, 5.122, 16.834], [-1.606, 2.142, 17.239], [-2.094, 4.834, 17.375], [0.651, 1.854, 17.776], [0.35, 5.869, 18.198], [-1.651, 7.695, 18.181], [-0.352, 3.597, 18.546], [-3.847, 6.047, 18.986], [1.883, 3.338, 19.083], [-1.61, 5.826, 19.644], [-0.343, 1.66, 19.942], [-2.296, 3.574, 19.875], [3.695, 2.03, 20.343]]}}], "notes_on_the_results": {"known_limit": "This design's search didn't favour stoichiometric faces.", "notes": ["in cells 1, 2 and 3 the two interfaces together hold much more N than the semiconductor's formula gives, as the search could add and remove atoms; a real contact with less N to draw on could have another barrier", "the chemical potentials given are in the middle of the range that the two crystals allow; the search could add or remove atoms at those, as if from a reservoir, and the interface energy includes what that gained; had the two crystals been their only source, with pure elements left over, the same cells would give about 4.6 J/m², or less if those elements reacted in turn"]}, "run_times": ["structure search with the learned potential PET-MAD, 6 runs (135 to 253 atoms): 594 to 1,608 s each on 16 vCPUs (AMD EPYC).", "r²SCAN relaxation in our DFT code, 4 runs (135 to 253 atoms): 187 to 746 s each on 16 vCPUs (AMD EPYC, Intel Xeon).", "r²SCAN single point in our DFT code (199 atoms): 1,232 s on 16 vCPUs (AMD EPYC).", "r²SCAN single point in our DFT code, 3 runs (135 to 253 atoms): 75 to 268 s each on 16 vCPUs (AMD EPYC)."]}